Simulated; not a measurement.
{"formula": "LiInS2", "space_group": "Pna2_1", "property": "relaxed structure and ground state", "method": {"name": "PBEsol", "program": "VASP 6.6.1", "in_general": "The crystal is relaxed with density functional theory in VASP, a plane-wave PAW code, using PBEsol, a GGA functional, with spin. DFT starts from a learned potential's guess (PET-MAD or PET-OMat) where that lies near the starting structure, and from the starting structure too where the guess goes far. A few collinear magnetic orders are tried wherever a moment survives, and the relaxation keeps the starting symmetry unless such an order lowers it. All this is at 0 K, for perfectly ordered crystals, without zero-point energy, spin–orbit coupling, a Hubbard U or long-range dispersion forces. VASP gives the energies, forces and stresses, and our own optimiser moves the atoms and the cell, with the stress corrected for the finite cutoff."}, "values": {"volume_Å3_per_atom": 22.47, "density_g_per_cm3": 3.43, "formation_energy_eV_per_atom": -0.943, "band_gap_eV": 2.23, "least_direct_gap_eV": 2.23, "magnetic_order": "none"}, "structure": {"cell": {"a": 6.894, "b": 8.04, "c": 6.485}, "sites": [["Li", "4a", 0.0861, 0.1239, 0], ["In", "4a", 0.0813, 0.6257, 0.002], ["S", "4a", 0.0812, 0.6293, 0.3831], ["S", "4a", 0.0822, 0.1218, 0.3739]], "relaxed_in": "PBEsol", "starting_structure": "a measured one from the Crystallography Open Database", "before_relaxation": {"space_group": "Pna2_1", "cell": {"a": 6.887, "b": 8.05, "c": 6.474}, "sites": [["Li", "4a", 0.0912, 0.1121, 0], ["In", "4a", 0.0805, 0.6256, 0.0119], ["S", "4a", 0.0802, 0.6296, 0.3923], ["S", "4a", 0.0842, 0.1263, 0.3862]]}}, "measured": ["Measured at an unlisted temperature: a = 6.887 Å, b = 8.050 Å and c = 6.474 Å (Doklady Akademii Nauk SSSR 280, 398, 1985; COD 1508502). The relaxed volume is 0.1% larger. In the measured cell, the relaxed fractional coordinates put every atom within 0.12 Å of its measured place."], "notes_on_the_results": {"notes": ["Relaxed LiInS₂: space group Pna2_1, 16 atoms in the primitive cell, 22.47 Å³ per atom, 3.43 g/cm³", "Neighbours: Li has 4 S (3 at 2.42 and 1 at 2.43 Å) [LiS₄ tetrahedron]. In has 4 S (2 at 2.46 and 2 at 2.47 Å) [InS₄ tetrahedron]. S1 has 2 Li at 2.42 Å and 2 In at 2.46 and 2.47 Å. S2 has 2 Li at 2.42 and 2.43 Å and 2 In at 2.46 and 2.47 Å. The shortest Li–In distance is 3.96 Å, In–In 3.98 Å and Li–Li 3.99 Å.", "Formation energy: −0.943 eV per atom, from bcc Li (space group Im-3m), tetragonal In (space group I4/mmm) and orthorhombic S₈ (space group Fddd).", "Magnetism: no moments survive from a start with parallel spins.", "Band gap (PBEsol): 2.23 eV, direct, at Γ."]}, "run_times": {"this_calculation": ["VASP, PBEsol single point, 2 runs (16 atoms): 76 s (3×3×3 k-mesh, spin-polarised, light settings) and 79 s (72 k-points) on 32 vCPUs (AMD EPYC).", "The learned potential PET-OMat, finite-difference Hessian to precondition DFT's relaxation (16 atoms): 9 s on 4 vCPUs (Intel Xeon).", "VASP, PBEsol relaxation (16 atoms, 3×3×3 k-mesh, 3 steps): 87 s on 32 vCPUs (AMD EPYC).", "VASP, PBEsol single point with band energies (16 atoms, 36 k-points, bands at 70 k-points): 2.6 min on 32 vCPUs (AMD EPYC).", "Together these used 3.6 vCPU-hours."]}}